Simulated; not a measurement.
{"formula": "Sr4ScMoO8", "space_group": "P2/m", "property": "phonon spectrum", "method": {"name": "harmonic phonons by finite displacements in r²SCAN+U", "program": "Our DFT code for the forces and phonopy 4.13 for the interpolation, with our own scripts for the force constants and sums", "known_error": "In our tests of r²SCAN, 11 of 136 crystals with a measured structure had an imaginary mode, and in 7 crystals whose lowest mode was at 20i to 73i cm⁻¹, VASP's lay within 9 cm⁻¹ of it."}, "notes": ["The force constants are from frozen waves at 8 distinct wavevectors, on a superlattice that is at least 11 Å across.", "The LO–TO splitting is from Born charges and ε∞ found by perturbation theory in our DFT code with PBEsol+U, on the crystal as relaxed in PBEsol+U, with a U of 4.38 eV on Mo, so the longitudinal modes and the highest frequency are less sure than the rest.", "The zone's boundary is listed only where a wave doubles the cell.", "The dispersion's lines are in the reciprocal axes of the conventional cell, and run from Γ up to the wave that doubles the primitive cell. A point with * is interpolated, which is least sure for the lowest branches, and can make a real mode imaginary. At ζ = 0 the longitudinal modes have their shift for that direction.", "A negative frequency is an imaginary one.", "Wavevectors q are in the reciprocal axes of the conventional cell.", "The remaining notes are on the crystal's structure and ground state.", "The gap in r²SCAN+U may be too narrow, but a U on Mo or W can also open a gap in a crystal that is really a metal.", "r²SCAN+U can choose the wrong magnetic order, or give one to a crystal that really has none.", "A U can give moments to a compound with one d electron that really has none, as it does the metal SrVO₃, and VO₂, whose ions really pair.", "With a U, an order of the d orbitals can distort a crystal far more than it really does."], "caution": "Some of these results are doubtful; see the notes after them.", "values": {"has_imaginary_modes": true, "most_imaginary_frequency_cm-1": -432, "most_imaginary_at": "q = (0, 1/2, 0)", "highest_frequency_cm-1": 853, "optical_frequencies_at_gamma_cm-1": [-323, -81, -26, 64, 67, 84, 92, 100, 112, 121, 128, 135, 159, 172, 178, 181, 186, 186, 199, 222, 230, 251, 263, 269, 277, 293, 326, 360, 367, 412, 421, 425, 458, 470, 493, 559, 618, 630, 853], "frequencies_at_zone_boundary_cm-1": {"q = (0, 1/2, 0)": [-432, 72, 75, 79, 84, 91, 95, 101, 101, 104, 109, 137, 150, 154, 157, 160, 162, 176, 186, 187, 198, 235, 240, 240, 279, 279, 280, 329, 334, 351, 361, 369, 402, 419, 441, 460, 467, 513, 520, 611, 817, 832], "q = (1/2, 0, 1/2)": [-426, 34, 54, 60, 79, 84, 86, 95, 106, 117, 132, 138, 141, 146, 150, 165, 166, 166, 179, 189, 215, 219, 239, 240, 249, 306, 308, 315, 346, 350, 354, 376, 402, 405, 413, 480, 498, 520, 521, 625, 804, 827], "q = (1/2, 0, 0)": [-426, 37, 54, 74, 80, 87, 94, 103, 105, 114, 118, 138, 143, 148, 152, 164, 166, 170, 170, 209, 214, 216, 240, 248, 253, 306, 322, 339, 347, 352, 364, 372, 392, 407, 407, 476, 497, 499, 518, 625, 805, 827], "q = (0, 1/2, 1/2)": [-420, 59, 67, 72, 73, 90, 102, 106, 112, 123, 130, 131, 139, 144, 156, 157, 169, 174, 179, 190, 201, 204, 206, 226, 263, 268, 269, 316, 345, 347, 395, 402, 404, 414, 416, 488, 497, 500, 528, 611, 807, 826], "q = (0, 0, 1/2)": [-308, -56, -33, 31, 50, 71, 72, 76, 85, 106, 117, 126, 129, 136, 141, 156, 163, 180, 182, 185, 185, 199, 200, 216, 242, 260, 261, 293, 294, 309, 379, 415, 417, 427, 439, 455, 479, 593, 618, 623, 630, 853], "q = (1/2, 1/2, 0)": [-90, -49, 80, 85, 91, 93, 93, 99, 115, 120, 126, 129, 135, 138, 141, 165, 183, 209, 212, 222, 230, 235, 249, 255, 274, 286, 289, 324, 346, 347, 361, 361, 431, 438, 445, 475, 496, 500, 614, 628, 692, 818], "q = (1/2, 1/2, 1/2)": [-88, -28, 78, 86, 89, 90, 94, 98, 110, 118, 119, 130, 137, 143, 159, 164, 182, 192, 211, 218, 224, 235, 251, 253, 254, 271, 284, 295, 346, 360, 361, 365, 430, 432, 435, 494, 506, 511, 613, 628, 692, 818]}, "dispersion_cm-1": {"(ζ, 0, 0)": {"ζ = 0": [-323, -81, -26, 0, 0, 0, 64, 67, 86, 92, 100, 112, 128, 135, 153, 159, 178, 181, 182, 186, 193, 222, 226, 230, 251, 264, 269, 293, 326, 328, 367, 409, 421, 421, 425, 458, 490, 493, 559, 630, 731, 853], "ζ = 1/4*": [-383, -56, 49, 56, 61, 78, 89, 92, 98, 101, 112, 127, 136, 142, 142, 156, 165, 178, 190, 192, 202, 212, 236, 249, 258, 264, 297, 324, 340, 343, 363, 386, 409, 412, 420, 473, 482, 497, 543, 628, 761, 847], "ζ = 1/2": [-426, 37, 54, 74, 80, 87, 94, 103, 105, 114, 118, 138, 143, 148, 152, 164, 166, 170, 170, 209, 214, 216, 240, 248, 253, 306, 322, 339, 347, 352, 364, 372, 392, 407, 407, 476, 497, 499, 518, 625, 805, 827]}, "(0, ζ, 0)": {"ζ = 0": [-323, -81, -26, 0, 0, 0, 67, 84, 86, 92, 100, 121, 128, 135, 159, 170, 172, 181, 182, 186, 187, 199, 222, 230, 259, 263, 272, 277, 326, 360, 367, 400, 412, 425, 428, 458, 470, 493, 559, 618, 747, 853], "ζ = 1/4*": [-389, -7, 52, 62, 77, 81, 82, 90, 93, 102, 102, 121, 131, 149, 155, 162, 173, 181, 186, 194, 212, 223, 226, 232, 251, 272, 276, 308, 329, 360, 368, 388, 401, 409, 438, 459, 469, 501, 542, 615, 777, 849], "ζ = 1/2": [-432, 72, 75, 79, 84, 91, 95, 101, 101, 104, 109, 137, 150, 154, 157, 160, 162, 176, 186, 187, 198, 235, 240, 240, 279, 279, 280, 329, 334, 351, 361, 369, 402, 419, 441, 460, 467, 513, 520, 611, 817, 832]}, "(0, 0, ζ)": {"ζ = 0": [-323, -81, -26, 0, 0, 0, 64, 67, 84, 92, 100, 112, 121, 128, 135, 159, 172, 178, 181, 186, 199, 207, 222, 230, 251, 265, 269, 277, 293, 326, 367, 411, 421, 425, 435, 458, 493, 559, 617, 630, 656, 853], "ζ = 1/4*": [-316, -56, -25, -7, 42, 43, 65, 85, 90, 92, 97, 113, 123, 144, 146, 146, 151, 169, 183, 194, 198, 203, 218, 227, 239, 263, 264, 285, 293, 319, 373, 413, 419, 425, 432, 467, 481, 573, 617, 630, 644, 853], "ζ = 1/2": [-308, -56, -33, 31, 50, 71, 72, 76, 85, 106, 117, 126, 129, 136, 141, 156, 163, 180, 182, 185, 185, 199, 200, 216, 242, 260, 261, 293, 294, 309, 379, 415, 417, 427, 439, 455, 479, 593, 618, 623, 630, 853]}}, "density_of_states": {"bin_width_cm-1": 50, "percent_of_modes": [2, 14, 14, 13, 10, 8, 5, 7, 6, 5, 4, 1, 2, 0, 1, 2, 2, 0], "percent_imaginary": 3.3}, "mean_frequency_cm-1": null, "zero_point_energy_meV_per_atom": null, "vibrational_entropy_J_per_K_mol_atoms": null, "isochoric_heat_capacity_J_per_K_mol_atoms": null}, "structure": {"cell": {"a": 5.594, "b": 5.672, "c": 6.946, "beta": 113.46}, "sites": [["Sr", "2m", 0.3542, 0, 0.7046], ["Sr", "2n", 0.1491, 0.5, 0.2939], ["Sc", "1a", 0, 0, 0], ["Mo", "1e", 0.5, 0.5, 0], ["O", "2m", 0.1695, 0, 0.3297], ["O", "2n", 0.3419, 0.5, 0.6805], ["O", "4o", 0.2574, 0.2566, 0.9963]], "relaxed_in": "r²SCAN+U (U = 2.7 eV on Mo)", "starting_structure": "a guess, made by putting other elements into another crystal's structure, and relaxing or resizing it with learned potentials"}, "ground_state": {"method": "r²SCAN+U", "program": "our DFT code", "energy_above_hull_meV_per_atom": 7, "magnetic_order": "antiferromagnetic", "kind_of_order_is_decided_in_this_method": false}, "notes_on_the_results": {"notes": ["Those differ slightly, which adds to the error of any difference between the runs, and can by itself fail a check.", "There are imaginary modes at 8 of the 8 wavevectors that were calculated. The lowest calculated mode is 432i cm⁻¹ at q = (0, 1/2, 0). It has 92% of its kinetic energy on O, and moves the atoms mostly along a. O moves furthest. So the crystal, as calculated, would distort at 0 K.", "The optical frequencies at Γ are without the shift of the longitudinal modes, which takes none above the highest.", "The sums over the modes don't count as values, since they need every mode to be real. With every imaginary mode, which is 3.3% of all, taken as a real one of the same size, the sums over the zone give a mean frequency of 275 cm⁻¹, a zero-point energy of 51.2 meV per atom, and at 298 K an entropy of 26.4 and a heat capacity of 20.9 J/(K·mol of atoms).", "In a magnet with a gap, an imaginary mode of over half the spectrum's highest frequency may mean that the electrons' calculated state is itself unstable, or nearly so, to another order of charges or orbitals. Its size may then be far off, and it needn't show that the real crystal distorts.", "The forces are those of its calculated antiferromagnetic order at 0 K.", "Its d or f orbitals are ordered, and how its modes split depends on which of their states the search found.", "The remaining notes are on the crystal's structure and ground state.", "The crystal's structure is within 0.1 Å of space group Cmmm.", "The crystal's relaxation began in space group Cmmm with 14 atoms in the primitive cell, and didn't keep that symmetry.", "The magnetic order is undecided, since the lowest states are too close to rank with confidence.", "The gap depends on the order: in r²SCAN+U and on the same k-points, another state, with a net moment of 1.0 μB per formula unit, has a gap that is 0.11 eV narrower."]}, "run_times": {"this_property": ["Our DFT code, r²SCAN+U single point, 121 runs (spin-polarised): from 39 s (28 atoms, 144 k-points) to 4.6 min (56 atoms, 72 k-points) on 16 vCPUs (AMD EPYC), summing to 4.4 h.", "Our DFT code, PBEsol+U single point, 2 runs (28 atoms, 24 k-points, spin-polarised): 23 to 28 s each on 4 vCPUs (AMD EPYC).", "Our DFT code, PBEsol+U search for the lowest filling of the orbitals (28 atoms, 8 k-points, spin-polarised, light settings): 1.9 min on 4 vCPUs (AMD EPYC).", "Our DFT code, PBEsol+U relaxation, 2 runs (28 atoms, spin-polarised): 97 s (100 k-points, 22 steps) and 1.7 min (48 k-points, 27 steps) on 16 vCPUs (AMD EPYC).", "Our DFT code, PBEsol+U single point (28 atoms, 128 k-points, spin-polarised): 62 s on 16 vCPUs (AMD EPYC).", "Our DFT code, PBEsol+U single point with band energies, 2 runs (28 atoms, 100 k-points, spin-polarised): 21 s (bands at 25 k-points) and 44 s (bands at 126 k-points) on 16 vCPUs (AMD EPYC).", "Our DFT code, PBEsol+U DFPT permittivity and Born charges with their ground state (28 atoms, 60 k-points, further k-points of its own for the field's response, spin-polarised): 3.2 min on 16 vCPUs (AMD EPYC).", "phonopy, phonon spectrum and thermal properties from given force constants (14 atoms): 3 s on 4 vCPUs (AMD EPYC).", "phonopy, phonon density of states from given force constants (14 atoms): 3 s on 4 vCPUs (AMD EPYC).", "phonopy, phonon dispersion from given force constants (14 atoms): 2 s on 4 vCPUs (AMD EPYC).", "Together these used 72 vCPU-hours."]}}